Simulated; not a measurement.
{"material": "amorphous SiO₂/largely crystalline HfO₂ with an oxide layer of 50% Dy and 50% In, at 3.6×10¹⁴ cations/cm²", "family": "thinner and thicker dipole layers between amorphous silica and largely crystalline hafnia", "design": {"dopant": "Dy", "codopant": "In", "share": 50, "cations": 4}, "added_cations_1e14_per_cm2": {"Dy": 1.81, "In": 1.81}, "method": "Learned potentials made this structure. NEP89 quenched the two films, and PET-MAD relaxed them, and then, with every mass set to 25 u, melted the middle of the stack at 5000 K, held it at 3200 K for 4.5 ps, cooled it to 1400 K in 9 ps and then to 100 K, and relaxed it. r²SCAN in our DFT code at 500 eV (PAW, Γ point, dipole correction) then relaxed it for up to 12 steps, towards 0.12 eV/Å. Atoms tagged 0 stayed where the potentials put them, and those tagged 2 moved as one body. The undoped stacks' and crystalline oxides' values were calculated beforehand in our DFT code, with the same PAW files. A threshold shift is the vacuum step of a blank, which is the same stack with a layer of HfO₂, less this stack's. The learned potential is poor for open 4f shells, so it melted Y in place of Dy, and only the DFT relaxation tells the two apart. There Dy is trivalent, with its 4f electrons held in the core, so their levels are left out of the gap. The blank's layer has as many cations as this one. What HSE06 adds to the blank is taken from a blank with eight. No cell was tested for whether bonds still join the silica to the hafnia.", "check_against_measurements": "At this dose the method failed its check. With La, Al and Y, mean shifts from the blank were 0.165 V off, where predicting no shift gives 0.166, though the three came out in the measured order. From the stack with no layer, which wasn't the check's zero, they were 0.05 V off. The measured values were interpolated or scaled from other doses, and the other elements and quantities are unchecked at this one. Measured with Dy alone, in other stacks: about −0.25 V from a 1 nm cap, of which an unknown share reached the interface (Van Elshocht et al., Journal of Vacuum Science and Technology B 27, 209, 2009). No measured shift was compared for In.", "limits": "There is no silicon channel, gate metal or fixed charge, and the layer was put at the interface by hand. The potentials have no explicit long-range electrostatics. PET-MAD's energies favour large dipoles more than r²SCAN's do, so it probably exaggerates differences between layers. The slab's free faces can set its gap. The melt's height is fixed by an assumed volume for each oxide, which the added thickness mostly repeats.", "note": "This is one small glass. Its step scatters from glass to glass by 0.6 to 1.2 V, depending on the layer, so only the mean of many is a prediction. A state's shares are as our DFT code divides it among the atoms, and another division would give other shares.", "caution": "Some of these results are doubtful; see the notes after them.", "zero_of_the_shifts": "The blank only adds HfO₂ to HfO₂, which should shift nothing, yet its vacuum step lies 0.21 ± 0.05 V from that of the stack with no layer, for an unknown cause. So the zero of these shifts is unsure by about that much, and those from the blank were mostly more negative than the measured ones. This layer's mean shift is negative from the blank and positive from the stack with no layer, so the calculation doesn't show which way it moves a threshold.", "threshold_shift_of_all_cells_V": {"mean": -0.118, "standard_error": 0.064, "cells": 128, "mean_from_the_stack_with_no_layer": 0.095}, "r2SCAN": {"vacuum_step_hafnia_less_silica_eV": -1.304, "slab_gap_eV": 3.938, "highest_filled_state_shares": {"O": 0.95, "Si": 0.01, "Hf": 0.03, "In": 0.01, "Dy": 0.0}, "lowest_empty_state_shares": {"O": 0.55, "Si": 0.05, "Hf": 0.12, "In": 0.27, "Dy": 0.01}, "threshold_shift_V": -0.098, "largest_force_left_eV_per_angstrom": 0.038, "dopants": {"Dy": {"effective_coordination_number": 6.1, "oxygen_bond_angstrom": 2.342, "share_of_its_oxygens_on_Si": 0.14, "share_of_its_oxygens_on_Hf": 1.0}, "In": {"effective_coordination_number": 4.49, "oxygen_bond_angstrom": 2.119, "share_of_its_oxygens_on_Si": 0.5, "share_of_its_oxygens_on_Hf": 0.8}}, "Si_O_Si_bridges": 43, "oxygens_on_one_Si": 10, "O_O_bonds": 0}, "structure_from_the_learned_potentials": {"cell_angstrom": [10.5, 10.5, 28.0], "elements": "O O O Si O Si Si Si Si O O O Si O O Si O O Si O Si O O Si O Si O Si O Si O O O O O Si O O Si O Si O O O O O O Si O O O O O O O Si O Si Si Si Si O Si O O O O O Si O O O O Hf O Hf Hf O O O O O O O O O Hf Hf O O O Hf O Hf O O O O Hf O Hf O O O Hf O Hf Hf O O O O Hf Hf Hf O Hf Hf O Hf O O O Hf Hf Hf O O O Hf O Hf O O O O O O O O Hf O O O O In Dy Dy In O O O O O", "tags": "1010011110010111110000110000100011111101010100100001000111101011010101002212212212222111212111222221221121112122122111121111221212211121211112221111111111", "positions_angstrom": [[2.496, 4.973, 10.535], [8.64, 5.703, 7.646], [2.183, 9.799, 9.222], [5.654, 4.928, 6.836], [6.681, 10.021, 8.945], [5.783, 0.835, 9.233], [0.726, 7.451, 11.74], [2.985, 8.266, 13.462], [1.418, 4.673, 9.365], [6.353, 4.644, 8.282], [8.553, 8.902, 7.528], [10.111, 6.256, 11.691], [1.719, 0.686, 8.627], [6.139, 0.885, 12.785], [8.383, 4.21, 12.576], [9.603, 10.076, 11.389], [4.624, 0.044, 10.121], [0.151, 9.002, 12.044], [2.967, 1.622, 6.058], [2.766, 3.223, 5.747], [8.082, 9.222, 9.025], [2.188, 3.916, 8.116], [7.776, 7.946, 9.955], [0.479, 2.373, 11.002], [8.873, 7.211, 5.499], [7.969, 4.474, 8.493], [9.904, 9.843, 5.487], [2.728, 4.519, 6.7], [9.36, 10.363, 14.452], [0.227, 0.651, 6.028], [0.451, 7.987, 6.868], [4.494, 1.259, 5.564], [9.984, 1.163, 11.611], [9.313, 9.979, 9.795], [8.3, 4.848, 10.051], [2.572, 8.276, 9.456], [1.445, 1.547, 9.986], [5.872, 8.637, 11.734], [8.563, 2.838, 6.105], [0.983, 3.13, 12.398], [8.208, 5.837, 6.075], [6.233, 1.929, 10.341], [2.876, 1.287, 7.652], [2.686, 4.044, 14.017], [8.455, 3.114, 7.719], [5.592, 3.574, 5.971], [1.977, 7.155, 12.758], [9.53, 8.482, 6.314], [0.432, 0.506, 7.643], [6.58, 5.996, 6.028], [1.726, 0.815, 5.366], [1.367, 7.688, 10.311], [4.114, 5.325, 6.962], [0.811, 6.047, 8.654], [7.326, 1.817, 5.69], [7.365, 8.141, 11.517], [7.628, 6.661, 12.081], [1.206, 3.295, 14.082], [4.53, 9.245, 11.102], [1.43, 6.865, 7.402], [5.44, 1.966, 11.807], [1.761, 5.754, 6.251], [8.642, 5.429, 11.564], [0.234, 3.69, 10.026], [8.563, 4.352, 5.419], [1.933, 8.99, 14.464], [5.712, 1.647, 7.803], [3.979, 8.052, 10.175], [5.797, 2.002, 6.232], [8.195, 9.511, 12.098], [2.737, 7.598, 8.033], [9.898, 2.016, 5.724], [8.205, 3.065, 20.821], [9.679, 10.064, 22.206], [9.681, 1.052, 18.347], [9.68, 3.064, 22.206], [1.841, 8.314, 21.102], [7.264, 1.427, 18.948], [0.475, 4.812, 22.573], [2.954, 6.564, 20.818], [5.579, 3.558, 12.334], [5.676, 6.566, 20.624], [8.534, 1.316, 22.634], [3.282, 4.814, 22.632], [8.203, 6.568, 20.822], [10.367, 6.426, 16.83], [3.335, 2.884, 18.55], [6.434, 2.035, 16.726], [0.474, 8.315, 22.576], [4.098, 7.819, 14.529], [5.674, 10.065, 20.625], [7.958, 10.079, 18.318], [1.93, 8.506, 18.805], [3.963, 4.505, 15.709], [0.428, 3.064, 20.618], [5.723, 1.314, 22.581], [2.957, 3.065, 20.817], [8.534, 8.317, 22.634], [4.428, 3.063, 22.208], [7.173, 0.124, 16.514], [7.092, 1.316, 21.11], [3.281, 1.315, 22.631], [3.825, 1.932, 11.724], [7.953, 3.289, 17.068], [7.093, 4.815, 21.108], [4.751, 4.739, 17.679], [6.119, 7.091, 15.288], [0.73, 10.485, 14.865], [0.425, 10.063, 20.619], [7.373, 6.515, 17.012], [0.426, 6.565, 20.619], [8.535, 4.817, 22.633], [7.425, 0.088, 14.191], [7.09, 8.316, 21.111], [1.844, 4.813, 21.102], [2.022, 1.365, 18.985], [1.216, 4.88, 17.206], [0.831, 10.159, 18.522], [2.122, 4.645, 18.972], [4.425, 10.064, 22.209], [5.315, 3.053, 15.389], [9.971, 4.4, 18.201], [7.338, 4.985, 19.091], [6.805, 3.89, 13.902], [1.842, 1.315, 21.102], [9.679, 6.565, 22.205], [1.352, 1.754, 14.504], [5.723, 4.814, 22.578], [9.625, 8.978, 18.23], [4.426, 6.563, 22.208], [5.678, 3.064, 20.624], [5.882, 6.236, 18.393], [5.203, 5.437, 14.448], [6.813, 8.726, 14.517], [3.281, 8.314, 22.63], [4.976, 7.497, 17.003], [0.474, 1.315, 22.573], [2.525, 3.323, 16.753], [7.608, 5.559, 14.712], [2.592, 6.02, 16.289], [8.915, 2.84, 18.785], [2.953, 10.065, 20.818], [8.203, 10.066, 20.821], [5.722, 8.314, 22.583], [1.413, 10.104, 16.649], [8.928, 5.024, 16.118], [9.14, 6.826, 18.623], [2.845, 8.107, 16.602], [3.314, 3.871, 11.997], [7.193, 8.269, 18.995], [3.495, 9.356, 12.354], [0.278, 4.104, 15.158], [4.798, 1.851, 17.825], [7.478, 2.121, 14.715]]}, "structure_after_r2SCAN": {"cell_angstrom": [10.5, 10.5, 28.0], "elements": "O O O Si O Si Si Si Si O O O Si O O Si O O Si O Si O O Si O Si O Si O Si O O O O O Si O O Si O Si O O O O O O Si O O O O O O O Si O Si Si Si Si O Si O O O O O Si O O O O Hf O Hf Hf O O O O O O O O O Hf Hf O O O Hf O Hf O O O O Hf O Hf O O O Hf O Hf Hf O O O O Hf Hf Hf O Hf Hf O Hf O O O Hf Hf Hf O O O Hf O Hf O O O O O O O O Hf O O O O In Dy Dy In O O O O O", "tags": "1010011110010111110000110000100011111101010100100001000111101011010101002212212212222111212111222221221121112122122111121111221212211121211112221111111111", "positions_angstrom": [[2.479, 5.062, 10.492], [8.64, 5.703, 7.646], [2.208, 9.812, 9.217], [5.654, 4.928, 6.836], [6.681, 10.021, 8.945], [5.811, 0.854, 9.218], [0.724, 7.542, 11.724], [2.987, 8.406, 13.379], [1.415, 4.687, 9.343], [6.353, 4.644, 8.282], [8.553, 8.902, 7.528], [10.098, 6.364, 11.674], [1.719, 0.686, 8.627], [6.141, 1.019, 12.745], [8.43, 4.319, 12.559], [9.596, 10.147, 11.353], [4.618, 0.114, 10.077], [0.166, 9.1, 12.023], [2.967, 1.622, 6.058], [2.766, 3.223, 5.747], [8.082, 9.222, 9.025], [2.188, 3.916, 8.116], [7.777, 7.961, 9.961], [0.482, 2.424, 10.961], [8.873, 7.211, 5.499], [7.969, 4.474, 8.493], [9.904, 9.843, 5.487], [2.728, 4.519, 6.7], [9.395, 10.634, 14.33], [0.227, 0.651, 6.028], [0.451, 7.987, 6.868], [4.494, 1.259, 5.564], [9.971, 1.234, 11.572], [9.313, 10.009, 9.765], [8.3, 4.896, 10.042], [2.582, 8.289, 9.447], [1.445, 1.562, 9.974], [5.86, 8.73, 11.715], [8.563, 2.838, 6.105], [0.974, 3.228, 12.322], [8.208, 5.837, 6.075], [6.29, 1.963, 10.297], [2.876, 1.287, 7.652], [2.689, 4.267, 13.878], [8.455, 3.114, 7.719], [5.592, 3.574, 5.971], [1.976, 7.263, 12.742], [9.53, 8.482, 6.314], [0.432, 0.506, 7.643], [6.58, 5.996, 6.028], [1.726, 0.815, 5.366], [1.357, 7.728, 10.288], [4.114, 5.325, 6.962], [0.811, 6.047, 8.654], [7.326, 1.817, 5.69], [7.352, 8.224, 11.513], [7.6, 6.733, 12.061], [1.226, 3.495, 13.968], [4.524, 9.32, 11.052], [1.43, 6.865, 7.402], [5.469, 2.077, 11.736], [1.761, 5.754, 6.251], [8.644, 5.529, 11.531], [0.219, 3.713, 9.967], [8.563, 4.352, 5.419], [1.978, 9.149, 14.406], [5.712, 1.647, 7.803], [3.998, 8.086, 10.16], [5.797, 2.002, 6.232], [8.194, 9.589, 12.049], [2.737, 7.598, 8.033], [9.898, 2.016, 5.724], [8.183, 3.442, 20.616], [9.657, 10.441, 22.001], [9.675, 1.416, 18.199], [9.658, 3.441, 22.001], [1.819, 8.691, 20.898], [7.254, 1.804, 18.741], [0.452, 5.189, 22.369], [2.932, 6.941, 20.613], [5.621, 3.698, 12.192], [5.653, 6.943, 20.419], [8.511, 1.692, 22.43], [3.26, 5.191, 22.427], [8.181, 6.944, 20.617], [10.377, 6.766, 16.593], [3.355, 3.238, 18.383], [6.444, 2.341, 16.6], [0.452, 8.692, 22.372], [4.166, 8.018, 14.382], [5.652, 10.441, 20.42], [7.976, 10.422, 18.176], [1.923, 8.871, 18.625], [3.958, 4.813, 15.541], [0.406, 3.44, 20.413], [5.7, 1.691, 22.376], [2.934, 3.441, 20.613], [8.512, 8.693, 22.43], [4.406, 3.44, 22.003], [7.156, 0.406, 16.375], [7.07, 1.692, 20.905], [3.259, 1.692, 22.426], [3.856, 2.064, 11.646], [7.972, 3.62, 16.88], [7.071, 5.192, 20.903], [4.768, 5.064, 17.504], [6.118, 7.335, 15.12], [0.78, 10.699, 14.65], [0.403, 10.44, 20.414], [7.384, 6.84, 16.84], [0.404, 6.942, 20.414], [8.513, 5.194, 22.429], [7.451, 0.321, 14.159], [7.068, 8.693, 20.906], [1.822, 5.19, 20.898], [2.011, 1.73, 18.79], [1.223, 5.213, 17.021], [0.817, 10.531, 18.319], [2.123, 5.022, 18.783], [4.403, 10.441, 22.004], [5.311, 3.352, 15.27], [9.964, 4.783, 18.025], [7.35, 5.322, 18.9], [6.775, 4.12, 13.797], [1.82, 1.692, 20.897], [9.657, 6.942, 22.001], [1.426, 1.981, 14.456], [5.701, 5.191, 22.374], [9.63, 9.324, 18.029], [4.404, 6.94, 22.004], [5.656, 3.44, 20.419], [5.892, 6.575, 18.212], [5.187, 5.666, 14.222], [6.894, 8.935, 14.415], [3.259, 8.691, 22.425], [4.985, 7.81, 16.848], [0.452, 1.692, 22.369], [2.53, 3.656, 16.594], [7.569, 5.802, 14.586], [2.611, 6.347, 16.135], [8.912, 3.221, 18.608], [2.931, 10.442, 20.614], [8.18, 10.442, 20.617], [5.7, 8.691, 22.378], [1.395, 10.421, 16.457], [8.978, 5.321, 15.906], [9.135, 7.169, 18.392], [2.873, 8.439, 16.496], [3.415, 4.026, 11.911], [7.198, 8.626, 18.801], [3.439, 9.49, 12.248], [0.294, 4.346, 15.011], [4.769, 2.154, 17.657], [7.449, 2.361, 14.624]]}, "notes_on_the_results": {"known_limit": "Where our DFT code holds a lanthanide's 4f shell in the core, it uses pslibrary's PAW files with an added f projector. That projector was set by agreement with VASP, so a repeat in VASP isn't wholly independent. "}, "run_times": ["melt and quench of 2 cells with the learned potential PET-MAD, 64 runs (154 atoms): 1,740 to 5,097 s each on 4 vCPUs (AMD EPYC, Intel Xeon).", "r²SCAN relaxation in our DFT code, 128 runs (154 atoms): 79 to 1,364 s each on 16 vCPUs (AMD EPYC, Intel Xeon).", "HSE06 single point in our DFT code, 4 runs (154 atoms): 399 to 471 s each on 16 vCPUs (AMD EPYC)."]}